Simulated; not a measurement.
{"what": "The passage of one Sc atom through monolayer 1T-HfS₂ with two S vacancies, one in each face and as close as they can be.", "series": ["Metals through monolayer 1T-HfS₂ with two S vacancies, one in each face and as close as they can be (the metal changes)", "Sc through openings in monolayer 1T-HfS₂ (the opening changes)", "Sc through sheets with two chalcogen vacancies, one in each face and as close as they can be (the sheet changes)"], "method": "Plane-wave PAW DFT in our DFT code, with a smooth cutoff about 330 eV, Gaussian smearing of 0.01 eV, a dipole correction and a search for lower electronic states at each minimum and top. Structures, and every value that names no other method, are from r²SCAN+rVV10 on Γ alone, at its own lattice constant. The values of HSE06+rVV10, rev-vdW-DF2, RPBE are single points at those structures, and not their own minima or saddles. HSE06's rVV10 has our DFT code's own fitted damping. RPBE has no dispersion. Each value under energies includes the change that r²SCAN+rVV10 gave on a Γ-centred 3×3 k-mesh. The periodic cell is neutral, with one guest, and the sheet free-standing, with no substrate, metal film or field. Energies are static, with no zero-point or thermal terms, and with collinear spin and no spin–orbit coupling.", "search": "The learned potential PET-MAD-S 1.6 proposed the structures: it dropped the atom on up to ten spots of each face (or of one, where they're alike) and put it at 16 random places in the sheet, all within 3.4 Å of the defect's middle, and relaxed 15 ways through, of which 3 had their minima relaxed in DFT. The minima and tops given here were then relaxed in r²SCAN+rVV10, with every atom free and the cell fixed, the tops by a climbing elastic band. The atom was also dropped into the widest channel in r²SCAN+rVV10 itself. The path is the lowest over all those hops, which may be joined through copies by symmetry. Hops that looked far lower than the highest weren't climbed. No path was tried on which the atom stays behind in place of one of the sheet's, so a lower route may exist.", "lab_check": "The barriers are unchecked, as we found no measured one for a metal's passage through a known opening. Against related measurements, mostly on supported sheets or bulk crystals, r²SCAN+rVV10 missed two of our marks. Taking a top under the free atom's energy plus 0.3 eV as passable, it gave 4 of 5 reported outcomes (3 of them inferred with DFT's help), but not the only one that was blocked, Au at bilayer silica. For K on graphene it gave a binding 46% (0.46 eV) stronger, and a height just over 7% lower, than those on graphite, against marks of 25% and 7%. It met our marks on 6 bond lengths in graphene's holes (1.2% off on average; 4 are EXAFS fits of N-doped carbon powders) and on adatoms' sites and magnetism (5 of 6 right, but not Co's site).", "known_errors": "The search can miss a lower path or minimum. A second one, with other random starts and twice the effort, moved 5 of 58 random cases' barriers by over 0.1 eV: one down by 0.4 eV (53%), and four up by 8 to 14%. Another learned potential led DFT to a barrier over 0.1 eV lower in 2 of 27 (by 4 to 5%), and to such a deeper minimum in 1 of 28 (by 7% of its binding). Cells about twice as large moved 10 barriers by 0.05 eV on average (1.5% of their mean, but 45% of the smallest), and their binding energies by up to 7%, though the cases that depend most on the k-mesh weren't among them. In 4 cases VASP, on the same structures, differed by up to 0.02 eV in the barrier (at most 8%) and up to 0.13 eV in the binding energy (29% of that one).", "definitions": "A minimum counts if the guest has pulled none of the sheet's atoms from its place and lies within 4.2 Å of the defect's axis, or else only where no other was found. A landing is the lowest such one that an atom dropped from that side relaxed into, which can lie within the sheet, or at which the proposed paths stopped at over 1.9 Å from the middle on that side, if the way from there has the same top. A barrier is the path's top over that landing, so it leaves out the energy to get away again afterwards. The binding energy is the free atom's and the empty sheet's, less that of the deepest minimum that counts, which needn't lie on the path. A height is over the sheet's middle plane, as that lies about the atom. The solid metal is hcp Sc.", "empty_sheet": {"cell": "Hf16S30", "unstrained_lattice_constant_A": 3.633, "faces_are_alike": true, "widest_straight_channel_radius_to_the_nuclei_A": 2.2, "cell_moment_muB": {"r²SCAN+rVV10": 2.0, "HSE06+rVV10": 2.0, "rev-vdW-DF2": 2.0, "RPBE": 2.0}, "about_the_moments": "On the finer k-mesh r²SCAN+rVV10 gives the cell 1.78 μB, so these moments, and the splitting of any levels, come partly from the coarser one.", "highest_filled_and_lowest_empty_level_from_the_upper_vacuum_eV": {"r²SCAN+rVV10": [-5.05, -4.95], "HSE06+rVV10": [-5.07, -4.81]}, "about": "This is the lowest form that was found from starts near the plain cut. One whose atoms have hopped to other sites could be lower.", "largest_move_as_the_opening_relaxed_A": 0.38}, "free_atom_moment_muB": {"r²SCAN+rVV10": 1.0, "HSE06+rVV10": 1.0, "rev-vdW-DF2": 1.0, "RPBE": 1.0}, "energies": {"barrier_from_above_eV": {"r²SCAN+rVV10": 1.81, "HSE06+rVV10": 1.8, "rev-vdW-DF2": 1.58, "RPBE": 1.75}, "binding_energy_eV": {"r²SCAN+rVV10": 4.62, "HSE06+rVV10": 4.41, "rev-vdW-DF2": 4.6, "RPBE": 4.03}, "top_over_the_free_atom_eV": {"r²SCAN+rVV10": -2.8, "HSE06+rVV10": -2.62, "rev-vdW-DF2": -3.03, "RPBE": -2.28}, "deepest_minimum_over_the_solid_metal_eV": {"r²SCAN+rVV10": -0.42}, "top_over_the_solid_metal_eV": {"r²SCAN+rVV10": 1.39}, "deepest_minimum_over_an_adatom_on_the_perfect_sheet_eV": {"r²SCAN+rVV10": -0.36, "HSE06+rVV10": -0.58, "rev-vdW-DF2": -0.2, "RPBE": -0.22}, "top_over_an_adatom_on_the_perfect_sheet_eV": {"r²SCAN+rVV10": 1.45, "HSE06+rVV10": 1.22, "rev-vdW-DF2": 1.38, "RPBE": 1.53}}, "agreement": {"barrier_from_above": "The 4 functionals span 0.23 eV (13% of r²SCAN+rVV10's value), and agree on the sign.", "binding_energy": "The 4 functionals span 0.59 eV (13% of r²SCAN+rVV10's value), and agree on the sign.", "top_over_the_free_atom": "The 4 functionals span 0.75 eV (27% of r²SCAN+rVV10's value), and agree on the sign."}, "rates": {"about": "log₁₀ of the passages a second of an atom at the upper landing, by Arrhenius's law with an assumed, and not calculated, attempt frequency of 10¹³ per second. It leaves out getting away on the far side, and the atom's leaving by easier ways.", "at_100_C": {"r²SCAN+rVV10": -11.4, "HSE06+rVV10": -11.3, "rev-vdW-DF2": -8.3, "RPBE": -10.6, "spread_in_decades": 3.1}, "at_400_C": {"r²SCAN+rVV10": -0.6, "HSE06+rVV10": -0.5, "rev-vdW-DF2": 1.2, "RPBE": -0.1, "spread_in_decades": 1.7}}, "landing_from_above": {"height_A": 2.57, "nearest_neighbours_A": {"S": [2.4, 2.4, 2.4], "Hf": [3.21, 3.26, 3.3]}, "guest_hirshfeld_moment_muB": 0.17, "guest_bader_charge_e": 1.54, "largest_move_of_a_sheet_atom_A": 0.22, "cell_moment_muB": {"r²SCAN+rVV10": 1.0, "HSE06+rVV10": 1.0, "rev-vdW-DF2": 1.0, "RPBE": 1.0}, "highest_filled_and_lowest_empty_level_from_the_upper_vacuum_eV": {"r²SCAN+rVV10": [-4.38, -4.18], "HSE06+rVV10": [-4.44, -4.01]}}, "top_of_the_path": {"height_A": -0.94, "nearest_neighbours_A": {"S": [2.46, 2.48, 2.49, 2.6], "Hf": [2.88, 3.14, 3.16]}, "guest_hirshfeld_moment_muB": 0.17, "guest_bader_charge_e": 1.58, "sheet_bonds_opened": ["Hf–S from 2.39 to 4.43 Å", "Hf–S from 2.61 to 4.71 Å"], "sheet_bonds_made": ["Hf–S from 4.55 to 2.62 Å", "Hf–S from 4.40 to 2.51 Å"], "largest_move_of_a_sheet_atom_A": 2.02, "cell_moment_muB": {"r²SCAN+rVV10": 1.0, "HSE06+rVV10": 1.0, "rev-vdW-DF2": 1.0, "RPBE": 1.0}, "about_the_moments": "On the finer k-mesh r²SCAN+rVV10 gives the cell 1.44 μB, so these moments, and the splitting of any levels, come partly from the coarser one.", "highest_filled_and_lowest_empty_level_from_the_upper_vacuum_eV": {"r²SCAN+rVV10": [-4.62, -4.41], "HSE06+rVV10": [-4.67, -4.26]}, "energy_of_bending_the_sheet_alone_eV": 2.83}, "lower_minimum_away_from_the_opening": {"under_the_deepest_that_counts_eV": 0.15, "height_A": 2.56, "from_the_axis_A": 4.55, "nearest_neighbours_A": {"S": [2.4, 2.41, 2.41], "Hf": [3.15, 3.22, 3.3]}}, "path": {"about": "From above to below, in r²SCAN+rVV10, without the finer mesh. Energies count from the landing from above, and the images' include the smearing's entropy.", "steps": [{"minimum_eV": 0.0, "height_A": 2.57, "nearest_neighbours_A": {"S": [2.4, 2.4, 2.4], "Hf": [3.21, 3.26, 3.3]}}, {"hop": "climbed", "top_eV": 1.48, "images_height_A": [2.57, 2.7, 2.84, 2.75, 2.48, 2.22, 2.09, 2.09], "images_eV": [0.0, 0.71, 1.48, 1.23, 0.93, 0.8, 0.6, 0.44], "images_cell_moment_muB": [1.0, 1.0, 1.0, 1.0, 1.0, 1.0, 1.0, 1.0]}, {"minimum_eV": 0.43, "height_A": 2.09, "nearest_neighbours_A": {"S": [2.47, 2.48], "Hf": [3.0, 3.0, 3.4]}}, {"hop": "a copy of another by symmetry", "top_eV": 0.88, "images_height_A": [2.09, 2.07, 2.24, 2.29, 2.34, 2.44], "images_eV": [0.44, 0.57, 0.82, 0.88, 0.58, 0.44], "images_cell_moment_muB": [1.0, 1.0, 1.0, 1.0, 1.0, 1.0]}, {"minimum_eV": 0.44, "height_A": 2.44, "nearest_neighbours_A": {"S": [2.42, 2.45], "Hf": [2.97, 3.13, 3.43]}}, {"hop": "a copy of another by symmetry", "top_eV": 1.29, "images_height_A": [2.44, 2.36, 2.24, 1.93, 1.42], "images_eV": [0.44, 0.58, 1.08, 1.29, 0.9], "images_cell_moment_muB": [1.0, 1.0, 1.0, 1.0, 1.0]}, {"minimum_eV": 0.9, "height_A": 1.42, "nearest_neighbours_A": {"S": [2.45, 2.53, 2.62, 2.87], "Hf": [3.12, 3.22, 3.35]}}, {"hop": "a copy of another by symmetry", "top_eV": 1.32, "images_height_A": [1.42, 1.32, 1.34, 0.96, 0.49], "images_eV": [0.9, 1.1, 1.09, 1.32, 1.1], "images_cell_moment_muB": [1.0, 1.0, 1.0, 1.0, 1.0]}, {"minimum_eV": 1.1, "height_A": 0.49, "nearest_neighbours_A": {"S": [2.46, 2.47, 2.58, 2.59, 2.61], "Hf": [3.01, 3.3, 3.43]}}, {"hop": "a copy of another by symmetry", "top_eV": 1.79, "images_height_A": [0.49, 0.03, -0.49, -0.94, -1.37, -1.49, -1.61, -2.13, -2.57], "images_eV": [1.1, 1.35, 1.64, 1.79, 1.57, 1.43, 1.49, 1.05, 0.0], "images_cell_moment_muB": [1.0, 1.0, 1.0, 1.0, 1.0, 1.0, 1.0, 1.0, 1.0], "its_dips_relaxed": [{"minimum_eV": 1.35, "height_A": -1.52, "nearest_neighbours_A": {"S": [2.47, 2.48, 2.62, 2.65], "Hf": [3.05, 3.06, 3.21]}}]}, {"minimum_eV": 0.0, "height_A": -2.57, "nearest_neighbours_A": {"S": [2.4, 2.4, 2.4], "Hf": [3.21, 3.26, 3.3]}}], "crosses_this_far_from_the_axis_A": 2.6, "higher_paths_tops_eV": [1.91, 2.23]}, "structures": {"about": "Cartesian positions in Å, from r²SCAN+rVV10, of the guest and of 24 of the sheet's atoms about its way.", "cell": [[14.533, 0.0, 0.0], [-7.267, 12.586, 0.0], [0.0, 0.0, 17.0]], "empty": ["Hf -1.06 1.83 0.00", "S -0.89 3.70 1.48", "S -2.76 2.62 -1.48", "Hf 2.77 -4.80 0.00", "Hf 1.06 -1.83 0.00", "S 2.75 -2.62 1.48", "S 0.89 -3.70 -1.48", "Hf 2.98 1.72 -0.24", "S 4.49 0.56 1.36", "S 2.60 -0.50 -1.38", "Hf 0.92 4.74 -0.04", "S 2.73 3.61 1.36", "S 0.87 2.50 -1.38", "Hf 4.57 -1.57 -0.05", "S 6.32 -2.63 1.41", "S 4.53 -3.67 -1.47", "S 6.36 -0.50 -1.50", "S 4.68 2.70 -1.57", "S -2.60 0.50 1.38", "Hf -0.92 -4.74 0.05", "S 0.92 -5.75 1.47", "Hf -2.97 -1.72 0.24", "S -0.87 -2.50 1.38", "S -2.73 -3.61 -1.36"], "landing_from_above": ["Sc 0.92 -3.68 2.57", "Hf -1.01 1.69 -0.01", "S -0.88 3.64 1.43", "S -2.73 2.60 -1.44", "Hf 2.69 -4.72 -0.02", "Hf 0.93 -1.76 0.00", "S 2.78 -2.57 1.53", "S 0.87 -3.65 -1.51", "Hf 2.92 1.67 -0.25", "S 4.47 0.56 1.37", "S 2.60 -0.53 -1.39", "Hf 0.92 4.74 -0.06", "S 2.72 3.60 1.34", "S 0.86 2.53 -1.43", "Hf 4.51 -1.58 -0.04", "S 6.35 -2.63 1.42", "S 4.51 -3.67 -1.48", "S 6.36 -0.52 -1.46", "S 4.65 2.67 -1.55", "S -2.65 0.53 1.44", "Hf -0.86 -4.70 0.04", "S 0.93 -5.85 1.56", "Hf -2.80 -1.65 0.13", "S -0.96 -2.58 1.57", "S -2.70 -3.62 -1.41"], "top_of_the_path": ["Sc 2.57 -1.94 -0.81", "Hf -0.96 1.58 -0.43", "S -0.73 3.49 1.17", "S -2.82 2.58 -1.56", "Hf 2.82 -4.88 0.28", "Hf -0.56 -2.01 -1.21", "S 2.84 -2.69 1.55", "S 1.10 -3.84 -1.41", "Hf 2.74 1.93 -0.51", "S 4.10 0.48 0.99", "S 1.00 -0.06 -1.01", "Hf 0.96 4.87 -0.25", "S 2.71 3.61 1.18", "S 0.84 2.89 -1.82", "Hf 5.02 -1.81 0.69", "S 6.77 -2.86 1.89", "S 4.62 -3.52 -1.13", "S 6.37 -0.70 -1.15", "S 4.68 2.66 -1.69", "S -2.51 0.77 1.45", "Hf -0.80 -4.80 0.09", "S 0.93 -5.86 1.61", "Hf -2.87 -1.44 0.46", "S -0.65 -2.46 1.19", "S -2.61 -3.45 -1.34"]}, "run_times": ["relaxation with r²SCAN+rVV10 in our DFT code (3 atoms): 8 s on 8 vCPUs (AMD EPYC).", "starting structures, relaxed by the learned potential PET-MAD-S 1.6 (46 atoms): 45 s on 4 vCPUs (AMD EPYC).", "r²SCAN+rVV10 relaxations in our DFT code, with searches for lower electronic states, 34 runs (46 to 47 atoms): 95 to 911 s each on 16 vCPUs (AMD EPYC, AMD EPYC 9755, Intel Xeon).", "a search for resting places and paths, by the learned potential PET-MAD-S 1.6 (47 atoms): 788 s on 8 vCPUs (AMD EPYC).", "r²SCAN+rVV10 climbing elastic band in our DFT code, with a search for lower electronic states at its top, 13 runs (47 atoms): 479 to 2,923 s each on 16 vCPUs (AMD EPYC, AMD EPYC 9755, Intel Xeon).", "single points in our DFT code, with searches for lower electronic states, by r²SCAN+rVV10, rev-vdW-DF2, RPBE, 4 runs (1 to 47 atoms): 48 to 2,211 s each on 16 vCPUs (AMD EPYC, Intel Xeon).", "HSE06+rVV10 single point in our DFT code, started from r²SCAN+rVV10's, with searches for lower electronic states, 2 runs (47 atoms): 47 to 60 s each on one H100.", "single points in our DFT code, with searches for lower electronic states, by r²SCAN+rVV10 (46 atoms): 239 s on 16 vCPUs (Intel Xeon).", "HSE06+rVV10 single point in our DFT code, started from r²SCAN+rVV10's, with searches for lower electronic states, 2 runs (1 to 46 atoms): 12 to 52 s each on one H200.", "r²SCAN+rVV10 relaxation of the solid metal in our DFT code (2 atoms): 35 s on 8 vCPUs (AMD EPYC)."]}